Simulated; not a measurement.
{"formula": "NbMo5", "space_group": "Cmmm", "property": "optical response and colour of a metal", "method": {"name": "r²SCAN", "program": "dft", "known_error": "In our tests on 21 metals, its reflectance near 633 nm missed the measured one by 4 percentage points in the median, but by 19 to 28 in copper, TiN and AuAl₂, and in an earlier test by 38 in VN."}, "notes": ["The spectrum is that of independent particles, without local fields or spin–orbit coupling. The free electrons' damping isn't calculated, but taken as 0.1 eV. The transitions between bands are smeared by 0.1 eV, and their lifetimes, which would smooth peaks and dips, are left out.", "A reflectance is a flat surface's at normal incidence, and the colour is that of its mirror reflection in daylight. They and ε are means over polarisations. The film is free-standing and has that mean ε, and the sunlight is AM1.5G. The sphere is far smaller than the wavelength, and a value for a range is a mean over photon energy.", "The lowest plasmon is taken as the first energy at which ε₁ rises through zero with an ε₂ under 2, or under 5 if that zero is sharp. The strongest peak of energy loss can lie far higher. Over 8 eV ε₁ often grazes zero, so the plasmon can be many eV wide, and another zero could have counted. Its energy hasn't been tested against measurement."], "values": {"unscreened_plasma_energy_of_free_electrons_eV": 7.48, "least_unscreened_plasma_energy_over_polarisations_eV": 7.4, "polarisation_of_plasmon_and_onset": "none, as they are those of the mean ε", "lowest_plasmon_eV": 11.15, "interband_onset_eV": null, "reflectance_percent": {"450 nm": 60, "550 nm": 59, "633 nm": 61, "650 nm": 61}, "permittivity_at_633_nm": {"ε1": -1.5, "ε2": 30}, "interband_ε2": {"0.5 eV": 40, "0.75 eV": 22, "1 eV": 26, "1.25 eV": 31, "1.5 eV": 34, "2 eV": 29, "3 eV": 22, "5 eV": 20}, "plasmonic_quality_−ε1/ε2_at_633_nm": 0.05, "colour_CIELAB": {"L*": 82, "a*": 0, "b*": 0, "C*": 1}, "sunlight_absorbed_by_an_opaque_piece_percent": 33, "daylight_through_a_10_nm_film_percent": 14, "width_of_hyperbolic_range_eV": 0.0, "absorption_of_a_small_sphere_in_water_um2_per_um3": {"400 to 700 nm": 9.6, "700 to 1350 nm": 3.9}, "mean_interband_ε2_from_800_to_2500_nm": 28}, "structure": {"cell": {"a": 4.487, "b": 9.526, "c": 4.487}, "sites": [["Nb", "2a", 0, 0, 0], ["Mo", "2c", 0.5, 0, 0.5], ["Mo", "4i", 0, 0.3313, 0], ["Mo", "4j", 0, 0.1682, 0.5]], "relaxed_in": "r²SCAN", "starting_structure": "a calculated one from the Alexandria database"}, "ground_state": {"method": "r²SCAN", "program": "dft", "energy_above_hull_meV_per_atom": 0, "magnetic_order": "none"}, "notes_on_the_results": {"notes": ["The free electrons' plasma energy is 7.48 eV (7.6 along a, 7.4 along b and 7.4 along c). The mean ε₁ first rises through zero at 2.09 eV, but with an ε₂ of 29 that is too damped to count as a plasmon. The lowest zero that is sharp, or has little loss, is the plasmon at 11.15 eV.", "Up to 8 eV, the mean ε₂ of the transitions between bands has local peaks of 34 at 1.5 eV and 26 at 4.4 eV. It is already over 1 at 0.3 eV, the lowest energy that is looked at, so no onset is given. A clear window, in which it stays under 1 just above the plasmon, is looked for only where the plasmon lies under 5 eV.", "The absorption of a small sphere of it in water has no strong, clear peak between 0.5 and 5 eV, but rises to 22 μm² per μm³ by 5 eV. The sphere's plasmon needs ε₁ near −3.5 and a small ε₂.", "From 3.22 eV to 3.48 eV, ε₁ is negative for one polarisation and positive for another, and that is the widest of several such stretches. But to count as hyperbolic it has to be larger in size than ε₂ in both, and no such range is 0.05 eV wide. Within that stretch it comes nearest at 3.32 eV, where ε is −0.43 + 21i along a, 0.42 + 22i along b and −0.03 + 22i along c."]}, "run_times": {"this_property": ["r²SCAN single point with independent-particle optics (6 atoms, 640 k-points, 320-point k-mesh for the optics, 104 bands, k·p interpolation between the k-points): 1.9 min on 4 vCPUs (AMD EPYC)."]}}